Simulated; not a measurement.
{"material": "amorphous SiO₂/largely crystalline HfO₂ with an oxide layer of 50% Dy and 50% Sn", "family": "dipole layers between amorphous silica and largely crystalline hafnia", "design": {"dopant": "Sn", "codopant": "Dy", "share": 50}, "added_cations_1e14_per_cm2": {"Dy": 3.63, "Sn": 3.63}, "method": "Learned potentials made this structure. NEP89 quenched the two films, and PET-MAD relaxed them, and then, with every mass set to 25 u, melted the middle of the stack at 5000 K, held it at 3200 K for 4.5 ps, cooled it to 1400 K in 9 ps and then to 100 K, and relaxed it. r²SCAN in our DFT code at 500 eV (PAW, Γ point, dipole correction) then relaxed it for up to 12 steps, towards 0.12 eV/Å. Atoms tagged 0 stayed where the potentials put them, and those tagged 2 moved as one body. The undoped stacks' and crystalline oxides' values were calculated beforehand in our DFT code, with the same PAW files. A threshold shift is the vacuum step of a blank, which is the same stack with a layer of HfO₂, less this stack's. The learned potential is poor for open 4f shells, so it melted Y in place of Dy, and only the DFT relaxation tells the two apart. There Dy is trivalent, with its 4f electrons held in the core, so their levels are left out of the gap.", "check_against_measurements": "This method missed its check: for six elements, differences between mean shifts were 0.32 V off, where 0.25 was allowed and predicting no change gives 0.44. That supports a large change's direction, and not its size. The other quantities are unchecked. Measured with Dy alone, in other stacks: about −0.25 V from a 1 nm cap, of which an unknown share reached the interface (Van Elshocht et al., Journal of Vacuum Science and Technology B 27, 209, 2009). No measured shift was compared for Sn.", "limits": "There is no silicon channel, gate metal or fixed charge, and the layer was put at the interface by hand. The potentials have no explicit long-range electrostatics. PET-MAD's energies favour large dipoles more than r²SCAN's do, so it probably exaggerates differences between layers. The slab's free faces can set its gap. The melt's height is fixed by an assumed volume for each oxide, which the added thickness mostly repeats.", "note": "This is one small glass. Its step scatters from glass to glass by 0.6 to 1.2 V, depending on the layer, so only the mean of many is a prediction. A state's shares are as our DFT code divides it among the atoms, and another division would give other shares.", "caution": "Some of these results are doubtful; see the notes after them.", "zero_of_the_shifts": "The blank only adds HfO₂ to HfO₂, which should shift nothing, yet its vacuum step lies 0.26 ± 0.05 V from that of the stack with no layer, for an unknown cause. So the zero of these shifts is unsure by about that much, and those from the blank were mostly more negative than the measured ones. This layer's mean shift is negative from the blank and positive from the stack with no layer, so the calculation doesn't show which way it moves a threshold.", "threshold_shift_of_all_cells_V": {"mean": -0.231, "standard_error": 0.069, "cells": 121, "mean_from_the_stack_with_no_layer": 0.03}, "r2SCAN": {"vacuum_step_hafnia_less_silica_eV": -1.437, "slab_gap_eV": 3.535, "highest_filled_state_shares": {"Si": 0.03, "O": 0.95, "Hf": 0.0, "Dy": 0.01, "Sn": 0.0}, "lowest_empty_state_shares": {"Si": 0.06, "O": 0.6, "Hf": 0.03, "Dy": 0.03, "Sn": 0.28}, "threshold_shift_V": -0.705, "largest_force_left_eV_per_angstrom": 0.09, "dopants": {"Dy": {"effective_coordination_number": 5.47, "oxygen_bond_angstrom": 2.267, "share_of_its_oxygens_on_Si": 0.37, "share_of_its_oxygens_on_Hf": 0.58}, "Sn": {"effective_coordination_number": 4.35, "oxygen_bond_angstrom": 1.991, "share_of_its_oxygens_on_Si": 0.65, "share_of_its_oxygens_on_Hf": 0.18}}, "Si_O_Si_bridges": 40, "oxygens_on_one_Si": 16, "O_O_bonds": 0}, "structure_from_the_learned_potentials": {"cell_angstrom": [10.5, 10.5, 29.0], "elements": "Si Si O O O Si O Si Si O O Si O O Si O O O O O O Si O O Si Si Si Si O O O Si O O O O Si O Si O O O O O Si O O O Si O O Si O Si O O Si O O O Si O Si O O O O O Si O Si O Hf O Hf O O O O O O O O O Hf Hf Hf Hf O O O O O O O Hf Hf Hf O O O O O Hf Hf O O O O Hf O Hf O O O Hf O Hf Hf O Hf O O Hf O O O O Hf Hf Hf O Hf O O O O O Hf O Hf O O O Dy O O O O O Sn Dy O O O Sn Sn O Dy Sn O O Dy O O O", "tags": "1101001110111000010010110100001001100010000000110111110001011111001110111111111111212121212221121122212222212222121221221212122121211121211112221111111111111111111111", "positions_angstrom": [[2.03, 7.174, 11.035], [5.872, 7.665, 9.398], [6.332, 1.3, 5.04], [6.031, 6.682, 12.2], [5.314, 8.679, 8.247], [4.929, 1.329, 5.893], [0.506, 1.301, 14.939], [8.055, 2.626, 9.962], [2.471, 10.1, 10.514], [9.841, 3.925, 6.767], [7.395, 1.138, 9.587], [7.264, 3.794, 12.749], [1.539, 2.688, 11.326], [1.359, 10.039, 5.286], [8.41, 9.022, 7.234], [3.289, 8.158, 5.466], [5.456, 6.79, 6.263], [7.245, 3.326, 11.194], [3.045, 9.826, 7.479], [9.927, 9.384, 6.805], [4.645, 6.659, 9.856], [8.284, 3.799, 7.228], [2.609, 10.179, 12.134], [1.235, 0.574, 10.001], [10.483, 0.13, 5.931], [10.088, 7.67, 12.973], [7.74, 1.018, 5.814], [6.879, 6.454, 6.957], [4.402, 2.863, 5.973], [0.426, 1.409, 6.801], [2.086, 8.547, 10.17], [3.821, 6.833, 6.246], [3.861, 0.31, 5.203], [4.033, 10.268, 18.055], [9.377, 8.522, 16.615], [8.003, 7.577, 6.629], [0.567, 2.962, 7.193], [3.082, 6.84, 7.724], [0.622, 2.083, 10.161], [7.867, 2.301, 6.8], [8.279, 9.181, 8.826], [9.19, 0.723, 5.06], [6.716, 6.516, 8.576], [3.444, 5.372, 5.619], [4.472, 10.071, 8.252], [1.948, 3.514, 6.618], [5.115, 9.429, 13.599], [3.896, 10.453, 9.749], [2.856, 9.693, 5.849], [2.266, 5.909, 10.011], [9.538, 2.21, 10.623], [3.515, 5.882, 8.94], [6.481, 8.806, 10.425], [7.413, 6.89, 12.99], [8.104, 3.951, 8.82], [0.556, 2.949, 8.811], [3.469, 4.04, 6.569], [8.052, 10.459, 14.606], [7.447, 10.14, 6.596], [8.003, 5.288, 13.079], [4.226, 0.922, 16.859], [5.588, 0.64, 16.102], [2.022, 3.484, 12.646], [0.721, 4.263, 13.193], [3.98, 4.497, 8.074], [5.157, 0.792, 7.427], [3.192, 4.466, 12.162], [2.894, 0.949, 15.946], [1.909, 2.1, 15.264], [7.414, 4.981, 6.532], [7.66, 9.999, 10.11], [8.48, 10.244, 11.442], [7.656, 6.356, 19.89], [5.85, 7.857, 20.264], [7.63, 1.213, 19.763], [4.264, 2.246, 17.884], [2.4, 0.055, 20.062], [2.552, 2.501, 13.818], [9.37, 7.806, 20.271], [7.896, 5.159, 18.241], [9.161, 4.626, 16.113], [9.384, 2.592, 20.294], [2.384, 9.555, 23.952], [5.828, 5.335, 19.825], [2.382, 2.871, 22.426], [5.97, 9.032, 18.593], [5.882, 8.12, 22.432], [9.389, 9.026, 18.573], [4.133, 6.717, 21.946], [5.806, 2.58, 20.218], [9.384, 9.551, 23.957], [7.632, 9.239, 22.139], [2.382, 1.495, 23.899], [9.441, 0.093, 19.963], [1.994, 3.363, 16.266], [4.135, 0.206, 23.524], [4.572, 6.596, 16.482], [9.404, 3.826, 18.599], [2.383, 6.746, 23.902], [0.633, 9.238, 22.136], [0.636, 6.718, 21.945], [4.006, 7.711, 18.286], [0.632, 3.989, 22.134], [5.883, 2.872, 22.426], [7.634, 0.204, 23.525], [2.38, 4.304, 23.953], [7.631, 6.719, 21.946], [9.98, 6.645, 14.259], [4.132, 1.468, 21.942], [7.633, 5.455, 23.525], [0.635, 1.467, 21.941], [9.383, 2.871, 22.426], [5.8, 0.066, 19.954], [5.884, 4.3, 23.956], [7.628, 10.185, 18.313], [4.132, 5.455, 23.527], [7.634, 1.467, 21.942], [2.337, 9.043, 18.743], [0.634, 5.454, 23.524], [9.383, 6.742, 23.899], [0.632, 1.189, 19.778], [4.133, 3.989, 22.138], [2.441, 7.828, 20.35], [9.383, 8.121, 22.43], [2.485, 2.62, 20.058], [4.136, 9.241, 22.135], [9.383, 1.491, 23.895], [9.426, 5.242, 20.159], [2.384, 8.121, 22.429], [4.175, 1.297, 19.854], [0.634, 0.206, 23.522], [0.75, 7.776, 18.446], [4.084, 6.348, 19.848], [3.875, 5.132, 17.856], [5.882, 9.549, 23.96], [0.59, 5.04, 18.236], [9.384, 4.302, 23.954], [2.374, 8.72, 15.213], [2.186, 3.84, 18.254], [7.765, 2.534, 18.27], [0.647, 6.358, 19.862], [5.884, 1.489, 23.894], [7.634, 3.989, 22.136], [5.88, 6.74, 23.901], [8.143, 6.629, 16.376], [6.123, 5.503, 16.438], [10.446, 9.166, 13.501], [2.402, 5.266, 19.978], [7.618, 7.69, 18.38], [3.213, 7.254, 12.219], [6.414, 9.56, 15.04], [0.463, 9.648, 15.65], [8.453, 2.942, 13.515], [4.005, 6.416, 14.632], [0.722, 10.222, 18.06], [4.549, 5.593, 12.937], [9.676, 4.6, 14.263], [0.641, 7.105, 11.856], [9.281, 0.708, 13.134], [3.271, 8.872, 13.492], [0.528, 2.5, 18.302], [7.202, 7.515, 14.47], [6.005, 3.933, 18.116], [5.778, 8.356, 16.551], [5.775, 4.0, 13.292], [8.623, 7.621, 12.226]]}, "structure_after_r2SCAN": {"cell_angstrom": [10.5, 10.5, 29.0], "elements": "Si Si O O O Si O Si Si O O Si O O Si O O O O O O Si O O Si Si Si Si O O O Si O O O O Si O Si O O O O O Si O O O Si O O Si O Si O O Si O O O Si O Si O O O O O Si O Si O Hf O Hf O O O O O O O O O Hf Hf Hf Hf O O O O O O O Hf Hf Hf O O O O O Hf Hf O O O O Hf O Hf O O O Hf O Hf Hf O Hf O O Hf O O O O Hf Hf Hf O Hf O O O O O Hf O Hf O O O Dy O O O O O Sn Dy O O O Sn Sn O Dy Sn O O Dy O O O", "tags": "1101001110111000010010110100001001100010000000110111110001011111001110111111111111212121212221121122212222212222121221221212122121211121211112221111111111111111111111", "positions_angstrom": [[2.049, 7.136, 10.939], [5.859, 7.653, 9.395], [6.332, 1.3, 5.04], [6.146, 6.546, 11.976], [5.314, 8.679, 8.247], [4.929, 1.329, 5.893], [0.575, 1.267, 14.707], [8.043, 2.587, 9.918], [2.477, 10.054, 10.485], [9.841, 3.925, 6.767], [7.361, 1.114, 9.546], [7.354, 3.748, 12.697], [1.494, 2.648, 11.286], [1.359, 10.039, 5.286], [8.41, 9.022, 7.234], [3.289, 8.158, 5.466], [5.456, 6.79, 6.263], [7.247, 3.267, 11.159], [3.045, 9.826, 7.479], [9.927, 9.384, 6.805], [4.629, 6.641, 9.831], [8.284, 3.799, 7.228], [2.619, 10.079, 12.104], [1.226, 0.522, 9.986], [10.483, 0.13, 5.931], [10.128, 7.634, 12.853], [7.74, 1.018, 5.814], [6.879, 6.454, 6.957], [4.402, 2.863, 5.973], [0.426, 1.409, 6.801], [2.107, 8.512, 10.086], [3.821, 6.833, 6.246], [3.861, 0.31, 5.203], [4.123, 10.141, 17.787], [9.466, 8.435, 16.369], [8.003, 7.577, 6.629], [0.567, 2.962, 7.193], [3.082, 6.84, 7.724], [0.607, 2.027, 10.117], [7.867, 2.301, 6.8], [8.279, 9.181, 8.826], [9.19, 0.723, 5.06], [6.716, 6.516, 8.576], [3.444, 5.372, 5.619], [4.472, 10.071, 8.252], [1.948, 3.514, 6.618], [5.185, 9.289, 13.407], [3.897, 10.455, 9.744], [2.856, 9.693, 5.849], [2.244, 5.852, 9.948], [9.523, 2.137, 10.564], [3.512, 5.861, 8.916], [6.456, 8.803, 10.416], [7.497, 6.811, 12.803], [8.104, 3.951, 8.82], [0.556, 2.949, 8.811], [3.469, 4.04, 6.569], [8.137, 10.412, 14.497], [7.447, 10.14, 6.596], [8.126, 5.23, 12.939], [4.276, 0.8, 16.604], [5.614, 0.563, 15.796], [2.175, 3.434, 12.508], [1.016, 4.359, 13.161], [3.98, 4.497, 8.074], [5.157, 0.792, 7.427], [3.388, 4.308, 11.915], [2.907, 0.812, 15.734], [1.997, 2.015, 15.041], [7.414, 4.981, 6.532], [7.628, 9.99, 10.088], [8.446, 10.226, 11.413], [7.753, 6.186, 19.613], [5.958, 7.674, 19.999], [7.723, 1.073, 19.484], [4.319, 2.125, 17.623], [2.498, -0.119, 19.795], [2.709, 2.401, 13.628], [9.472, 7.627, 19.999], [7.99, 5.012, 17.967], [9.31, 4.517, 15.92], [9.484, 2.422, 20.003], [2.486, 9.364, 23.674], [5.925, 5.167, 19.54], [2.484, 2.68, 22.148], [6.067, 8.881, 18.352], [5.984, 7.929, 22.154], [9.473, 8.881, 18.33], [4.235, 6.526, 21.668], [5.912, 2.408, 19.932], [9.486, 9.36, 23.679], [7.734, 9.048, 21.861], [2.484, 1.304, 23.621], [9.533, -0.067, 19.706], [2.097, 3.282, 16.025], [4.237, 0.015, 23.246], [4.664, 6.492, 16.259], [9.506, 3.68, 18.298], [2.485, 6.555, 23.624], [0.735, 9.048, 21.858], [0.738, 6.527, 21.667], [4.116, 7.582, 18.049], [0.734, 3.798, 21.856], [5.985, 2.681, 22.149], [7.736, 0.014, 23.247], [2.482, 4.113, 23.675], [7.733, 6.528, 21.668], [10.022, 6.595, 14.133], [4.234, 1.277, 21.665], [7.735, 5.264, 23.247], [0.737, 1.276, 21.663], [9.485, 2.68, 22.148], [5.881, -0.104, 19.702], [5.986, 4.109, 23.678], [7.71, 10.049, 18.056], [4.234, 5.264, 23.249], [7.736, 1.276, 21.664], [2.436, 8.883, 18.473], [0.736, 5.264, 23.246], [9.485, 6.551, 23.621], [0.726, 1.028, 19.504], [4.235, 3.798, 21.86], [2.536, 7.655, 20.069], [9.485, 7.93, 22.152], [2.576, 2.447, 19.811], [4.238, 9.05, 21.857], [9.485, 1.3, 23.617], [9.525, 5.071, 19.879], [2.486, 7.931, 22.151], [4.27, 1.134, 19.583], [0.736, 0.015, 23.244], [0.842, 7.629, 18.173], [4.181, 6.178, 19.582], [3.972, 5.005, 17.606], [5.984, 9.358, 23.683], [0.704, 4.895, 17.972], [9.486, 4.111, 23.676], [2.44, 8.585, 15.119], [2.301, 3.692, 18.024], [7.862, 2.389, 17.987], [0.738, 6.198, 19.584], [5.986, 1.298, 23.616], [7.736, 3.798, 21.858], [5.982, 6.55, 23.624], [8.261, 6.52, 16.125], [6.221, 5.428, 16.206], [10.492, 9.123, 13.368], [2.5, 5.095, 19.722], [7.72, 7.545, 18.114], [3.249, 7.167, 12.094], [6.503, 9.476, 14.826], [0.562, 9.608, 15.493], [8.592, 2.91, 13.403], [4.091, 6.373, 14.406], [0.808, 10.088, 17.817], [4.649, 5.51, 12.742], [9.85, 4.54, 14.086], [0.675, 7.05, 11.76], [9.366, 0.679, 13.034], [3.342, 8.74, 13.402], [0.645, 2.35, 18.03], [7.262, 7.442, 14.272], [6.106, 3.795, 17.827], [5.845, 8.271, 16.319], [5.89, 3.981, 13.297], [8.692, 7.575, 12.061]]}, "notes_on_the_results": {"known_limit": "Where our DFT code holds a lanthanide's 4f shell in the core, it uses pslibrary's PAW files with an added f projector. That projector was set by agreement with VASP, so a repeat in VASP isn't wholly independent. "}, "run_times": ["melt and quench of 2 cells with the learned potential PET-MAD, 64 runs (166 atoms): 2,540 to 7,335 s each on 4 vCPUs (AMD EPYC, Intel Xeon).", "r²SCAN relaxation in our DFT code, 127 runs (166 atoms): 110 to 2,167 s each on 16 vCPUs (AMD EPYC, Intel Xeon).", "HSE06 single point in our DFT code, 3 runs (166 atoms): 571 to 743 s each on 16 vCPUs (AMD EPYC)."]}